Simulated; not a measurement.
{"formula": "CaAl2Si2O8", "space_group": "P-1", "property": "refractive index and optical absorption", "method": {"name": "r²SCAN by independent particles, moved to HSE06's gap, without excitons, local fields, phonons or spin–orbit coupling", "program": "dft", "known_error": "In our tests on 54 crystals with direct gaps over 1.2 eV, it missed the refractive index measured below the gap by 3% on average, while Abbe numbers were about a quarter too high, and absorption near the edge was often only half the measured."}, "notes": ["The onsets share the error of HSE06's gap. In our tests on 19 crystals other than halides to which it gave over 6 eV, HSE06 missed the measured gap, mostly an edge of absorption, by 0.65 eV on average, and was usually too narrow.", "The remaining notes are on the crystal's structure and ground state.", "The gap in r²SCAN is typically 20 to 30% too narrow, by our tests."], "structure": {"cell": {"a": 8.149, "b": 8.765, "c": 9.474, "alpha": 89.68, "beta": 82.3, "gamma": 84.89}, "sites": [["Ca", "2i", 0.1892, 0.0816, 0.0767], ["Ca", "2i", 0.2677, 0.4224, 0.5], ["Al", "2i", 0.0238, 0.7778, 0.555], ["Al", "2i", 0.1114, 0.7278, 0.0475], ["Al", "2i", 0.3802, 0.4324, 0.8101], ["Al", "2i", 0.4997, 0.0598, 0.3112], ["Si", "2i", 0.0016, 0.4458, 0.2061], ["Si", "2i", 0.1064, 0.07, 0.706], ["Si", "2i", 0.4044, 0.7607, 0.4459], ["Si", "2i", 0.4762, 0.7462, 0.9544], ["O", "2i", 0.0066, 0.0651, 0.331], ["O", "2i", 0.0088, 0.7002, 0.8982], ["O", "2i", 0.026, 0.12, 0.8703], ["O", "2i", 0.0664, 0.3778, 0.3531], ["O", "2i", 0.089, 0.2071, 0.5901], ["O", "2i", 0.1337, 0.5592, 0.1377], ["O", "2i", 0.1828, 0.4658, 0.7539], ["O", "2i", 0.2282, 0.6983, 0.5108], ["O", "2i", 0.2924, 0.8255, 0.0217], ["O", "2i", 0.295, 0.0102, 0.7122], ["O", "2i", 0.3725, 0.9148, 0.3596], ["O", "2i", 0.3955, 0.2802, 0.9289], ["O", "2i", 0.4329, 0.1314, 0.1536], ["O", "2i", 0.4455, 0.5958, 0.8723], ["O", "2i", 0.4748, 0.2154, 0.4325], ["O", "2i", 0.4974, 0.3887, 0.6414]], "relaxed_in": "r²SCAN", "starting_structure": "a calculated one from the Materials Project"}, "values": {"refractive_index_at_long_wavelengths": 1.57, "electronic_permittivity": 2.46, "refractive_index_at_589_nm": 1.58, "refractive_index_at_589_nm_by_polarisation": {"at 24° from c": 1.57, "at 3° from b": 1.58, "at 18° from a": 1.59}, "birefringence_at_long_wavelengths": 0.017, "birefringence_at_589_nm": 0.017, "abbe_number": 75, "onset_of_direct_absorption_at_1_per_μm_eV": 7.51, "onset_above_band_gap_eV": 0.79, "onset_of_direct_absorption_at_10_per_μm_eV": 8.36, "direct_absorption_at_589_nm_per_μm": 0, "efficiency_of_an_ideal_solar_cell_0.5_μm_thick_by_direct_absorption_percent": 0.0}, "measured": ["Measured: refractive index 1.585 (anorthite, average index).", "Measured: refractive index 1.59 (anorthite, at 589 nm, average index).", "Measured: refractive index 1.5832 (anorthite, at 589 nm, anisotropic crystal).", "Measured: size of the birefringence 0.013 (anorthite, single crystal, at 589 nm).", "Measured: size of the birefringence 0.013 (anorthite, at 589 nm, approximate value)."], "ground_state": {"method": "r²SCAN", "program": "dft", "energy_above_hull_meV_per_atom": 4, "magnetic_order": "none"}, "notes_on_the_results": {"notes": ["Every transition is moved up by 1.12 eV, which makes the least direct gap 6.72 eV, as in HSE06. That is also its band gap.", "The transition across r²SCAN's least direct gap, at Γ, is weak: its Kane energy 2|p|²/m is 0.07 eV, as a mean over polarisations. The first transition at that point whose mean Kane energy is 1 eV or more lies 1.21 eV higher.", "Direct absorption that is under 1 per μm, but can still matter in a thick piece, begins at the least direct gap of 6.72 eV.", "Some polarisation reaches 1 per μm at 7.30 eV, and at 7.65 eV all of them do, a spread of 0.35 eV. The first polarisation lies nearly perpendicular to the ab plane and the last at 39° from b, 78° apart.", "Up to 14 eV, the mean ε₂, smoothed, has a peak of 2.6 at 11.4 eV."]}, "run_times": {"this_property": ["HSE06 single point (52 atoms, 12 k-points): 26 s on 32 vCPUs (AMD EPYC).", "r²SCAN single point with independent-particle optics, 2 runs (52 atoms, 36 k-points): 29 s (1 k-point for the optics, 122 empty bands) and 19 min (177 empty bands) on 16 vCPUs (AMD EPYC).", "Together these used 5.4 vCPU-hours."]}}